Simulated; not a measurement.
{"formula": "HfS", "space_group": "P6_3/mmc", "property": "electric field gradients and quadrupole couplings", "method": {"name": "r²SCAN", "program": "dft", "known_error": "In our tests on 74 crystals, 83 quadrupole couplings of various elements lay typically 10% from the measured ones, and within 25% four times in five, though small ones can be far off."}, "notes": ["The gradients are for atoms at rest. Vzz is the tensor's principal value of largest size. A coupling is the size of eQVzz/h, for the isotope's tabulated quadrupole moment Q (Stone, IAEA, INDC(NDS)-0833, 2021).", "Spin–orbit coupling is left out, which can move the gradients at and beside Hf. In our tests it moved some heavy elements' by next to nothing, and Bi's in Bi₂Se₃ by over half."], "caution": "Some of these results are doubtful; see the notes after them.", "structure": {"cell": {"a": 3.331, "c": 7.056}, "sites": [["Hf", "2a", 0, 0, 0], ["S", "2c", "1/3", "2/3", 0.25]], "relaxed_in": "r²SCAN", "starting_structure": "a guess, made by putting other elements into a known structure and scaling its cell"}, "values": {"sites": {"Hf": {"Vzz_1e21_V_per_m2": null}, "S": {"Vzz_1e21_V_per_m2": 4.26, "asymmetry": 0.0, "Vzz_axis": "along c", "isotope": "33S", "quadrupole_coupling_size_MHz": 7.15, "highest_NQR_line_MHz": 3.57}}}, "ground_state": {"method": "r²SCAN", "program": "dft", "energy_above_hull_meV_per_atom": 144, "magnetic_order": "none"}, "notes_on_the_results": {"notes": ["In 10²¹ V/m², Vzz comes out as −0.15 (asymmetry 0.00) at Hf. That isn't given as a value, since it changes much with the k-points.", "By Löwdin's projections, S's p orbital along the axis of Vzz holds 1.47 electrons, and the two across it 1.53 each on average. These counts move charge from anions to cations, so they compare only between sites with like neighbours, and to about 0.03 electron. In our tests an imbalance of under 0.2 electron followed the gradient poorly.", "The remaining notes are on the crystal's structure and ground state.", "The crystal's relaxation began in space group Pnma with 8 atoms in the primitive cell, and ended within 0.03 Å of the higher symmetry of space group P6_3/mmc.", "The crystal lies 144 meV per atom above another structure of this formula, one from the Materials Project in space group P-6m2."]}, "run_times": {"this_property": ["r²SCAN single point with electric field gradients (4 atoms, 18,496 k-points): 11 s on 16 vCPUs (AMD EPYC).", "r²SCAN single point with electric field gradients (4 atoms, 7,500 k-points): 26 s on 4 vCPUs (AMD EPYC).", "r²SCAN single point (4 atoms, 4,000 k-points): 18 s on 4 vCPUs (AMD EPYC).", "Together these used 5.9 vCPU-minutes."]}}